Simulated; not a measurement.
{"property": "the formation energy and dipole of a step, from a vicinal face", "crystal": "RuAl, in the B2 structure", "terrace": "(110)", "step": "the step along [1-10]", "vicinal_face": "(3 3 -1)", "PBEsol_sizes_ang": {"terraces' width": 8.93, "step's period": 4.21, "step's height": 2.11}, "series": ["The step along [1-10] on RuAl(110), by the terraces' width", "The step along [1-10] between (110) terraces, on the (3 3 -1) faces of B2 crystals, by the crystal"], "method": "Plane-wave PAW DFT in VASP 6.6.1, in r²SCAN+rVV10, PBEsol, RPBE and LDA, with the datasets Al and Ru (made for PBE), a cutoff of 400 eV and 0.3 eV of first-order Methfessel–Paxton smearing, from which the energies are extrapolated to none. In rVV10, b is 11.95. PBEsol relaxed the atoms, keeping their symmetry, until no force passed 0.008 eV/Å, with rough real-space projectors and 21 k-points in the whole zone. Each method's energy is a single point on that structure, stretched to the method's own bulk lattice, on 108 k-points in PBEsol and as dense a mesh in the others. Each slab's energy includes a small correction for the truncation of its Ewald sum. The runs have no spin. There is no spin–orbit, zero-point or thermal term. No reconstruction was tried, though some real faces and edges have one.", "definitions": "A vicinal face is a regular staircase of terraces and steps, each one layer high. The step's energy is the face's energy less that of its terraces, for each period or length of step, so it includes the steps' interaction at this spacing. The terraces' part is read from a straight line through the energies of relaxed flat slabs of 4 to 12 layers, whose single points have 874 k-points, at as many Ru atoms for the area projected on the terrace. That fit, and the mean that gives the terrace's work function, weight the thicker slabs more. The edge can end at different rows of atoms, and 2 such endings are given, from the lowest in PBEsol up. No edge with partly filled rows or swapped atoms was tried. An edge with more or less Al has an energy that depends on the chemical potentials. It's given midway between the limits that the pure elements set at 0 K, and at each limit, though other compounds may narrow that range. The dipole is the fall in the work function from the flat terrace's, times the face's area for each period of step and the vacuum's permittivity, and is positive with its positive end outward. Each slab was cut from the bulk crystal with a centre of inversion, so that its two faces are alike, and no atom is held. Lengths are in Å, and atoms are listed from the outermost in. Neighbours are those within 3.09 Å as cut. An atom's move and the mean change in its distances to them are from the slab as cut. Its d centre is the mean energy of its filled d states, relative to the Fermi level.", "known_errors": "This method missed our check against 13 measured step energies, some of which are free energies at high temperature. r²SCAN+rVV10's median error was 17% (PBEsol 11%, LDA 14%, RPBE 41%), within our mark of 20%, but only 61% of clearly different pairs came in the right order, where we asked for 80%. Its eight values on Cu, Ag, Pt and Pb were all within 20%, and two on TiN(100) within 31%. On Nb(110) it was five times the measured value, whose surface probably held oxygen. Its dipoles were 28% under the measured one on Cu(111), and 76% under on Pt(111). In PBEsol tests, steps' energies on Cu(111), Cu(100), Ru(0001), Mo(110) and Ir(111) stayed within ±1.5% in slabs 16 to 24 Å thick. Al's were up to 17% higher at 18 Å than at 24 Å with a denser k-mesh and wider smearing, and their dipoles were up to 3.5 times as large, or of the other sign. From 24 to 36 Å, four of Al's then stayed within ±3%, though their dipoles still moved by 10 to 28%. One on Ir(110) varied by ±9% from 18 to 30 Å, one on Pb(100) by ±10% from 18 to 24 Å, and one on Pb(111) by ±13% from 18 to 36 Å. On wide terraces of Cu and Ag, a k-mesh 1.7 times as dense each way moved them by 1 to 3%. Relaxing in each method moved those on Cu, Ru, Mo and TiN(100) by at most 0.5%. None of 13 steps found a lower structure when shaken in a cell twice as long.", "endings": [{"ending": "the first, in which the atom with fewest neighbours is Al, with 7, and each period has 0.5 more Al atoms than the crystal and its terraces would have", "step_energy_meV_per_period": {"r²SCAN+rVV10": 211, "PBEsol": 160, "RPBE": 172, "LDA": 119}, "step_energy_meV_per_ang": {"r²SCAN+rVV10": 50.0, "PBEsol": 38.0, "RPBE": 40.4, "LDA": 28.5}, "agreement": "The methods agree on its sign, and their range is 55% of their mean.", "step_energy_at_the_Ru-rich_limit_meV_per_period": {"r²SCAN+rVV10": 561, "PBEsol": 467, "RPBE": 487, "LDA": 433}, "step_energy_at_the_Al-rich_limit_meV_per_period": {"r²SCAN+rVV10": -140, "PBEsol": -147, "RPBE": -142, "LDA": -195}, "changes_in_PBEsol's_energy_per_period_in_numerical_checks": {"a slab about 13 Å thick in place of 18": "+34 meV (21%)", "a k-mesh about 1.25 times as coarse each way": "+0 meV (0%)", "the two flat slabs of the nearest thicknesses in place of the line through all": "-1 meV (1%)"}, "trial_with_spin": "In r²SCAN+rVV10, on the relaxation's k-mesh and begun with 1 μB on each transition-metal atom, the thinner slab kept no moment over 0.05 μB.", "vicinal_face's_surface_energy_J_per_m2": {"r²SCAN+rVV10": 2.725, "PBEsol": 2.528, "RPBE": 2.079, "LDA": 2.612}, "vicinal_face's_work_function_eV": {"r²SCAN+rVV10": 4.75, "PBEsol": 4.7, "RPBE": 4.51, "LDA": 4.87}, "step_dipole_debye_per_period": {"r²SCAN+rVV10": 0.085, "PBEsol": 0.102, "RPBE": 0.075, "LDA": 0.116}, "change_in_PBEsol's_dipole_on_the_thinner_slab": "+0.002 debye (1%)", "in_PBEsol": {"missing_neighbours_per_period_beyond_the_terraces'": 4.0, "fall_in_the_step's_energy_by_relaxation_meV_per_period": 93, "slab": {"face": "(3 3 -1)", "atoms": {"Al": 26, "Ru": 25}, "thickness_in_the_terrace's_layers": 8.3, "cell_ang": [[4.211, 0.0, 0.0], [2.105, 9.178, 0.0], [0.0, 0.0, 29.1]], "upper_face's_atoms_that_lack_neighbours": ["Al at 4.21 8.59 22.93; 7 neighbours; moved by +0.00 -0.10 -0.16; bonds -2.6%", "Ru at 2.11 7.18 22.69; 9 neighbours; moved by +0.00 -0.06 -0.06; bonds -0.7%; d centre -1.81 eV", "Al at 4.21 5.76 22.36; 10 neighbours; moved by +0.00 -0.04 -0.05; bonds -0.8%", "Ru at 2.11 4.32 22.03; 10 neighbours; moved by +0.00 -0.02 -0.04; bonds -0.7%; d centre -1.87 eV", "Al at 4.21 2.91 21.73; 10 neighbours; moved by +0.00 +0.01 +0.01; bonds -0.3%", "Ru at 2.11 1.46 21.43; 11 neighbours; moved by +0.00 +0.01 +0.05; bonds +0.3%; d centre -1.94 eV", "Al at 0.00 -0.01 21.06; 13 neighbours; moved by +0.00 -0.01 +0.02; bonds -0.2%"]}}}, {"ending": "the second, in which the atom with fewest neighbours is Ru, with 7, and each period has 0.5 fewer Al atoms than the crystal and its terraces would have", "step_energy_meV_per_period": {"r²SCAN+rVV10": 1646, "PBEsol": 1613, "RPBE": 1406, "LDA": 1664}, "step_energy_meV_per_ang": {"r²SCAN+rVV10": 390.5, "PBEsol": 383.0, "RPBE": 329.1, "LDA": 397.2}, "agreement": "The methods agree on its sign, and their range is 16% of their mean.", "step_energy_at_the_Ru-rich_limit_meV_per_period": {"r²SCAN+rVV10": 1296, "PBEsol": 1306, "RPBE": 1091, "LDA": 1350}, "step_energy_at_the_Al-rich_limit_meV_per_period": {"r²SCAN+rVV10": 1996, "PBEsol": 1920, "RPBE": 1720, "LDA": 1978}, "changes_in_PBEsol's_energy_per_period_in_numerical_checks": {"a slab about 13 Å thick in place of 18": "+33 meV (2%)", "a k-mesh about 1.25 times as coarse each way": "+3 meV (0%)", "the two flat slabs of the nearest thicknesses in place of the line through all": "-5 meV (0%)"}, "trial_with_spin": "In r²SCAN+rVV10, on the relaxation's k-mesh and begun with 1 μB on each transition-metal atom, the thinner slab kept up to 1.47 μB on an atom, and changed in energy by -159 meV for each period of step, with its terrace and all that lies beneath.", "vicinal_face's_surface_energy_J_per_m2": {"r²SCAN+rVV10": 3.319, "PBEsol": 3.13, "RPBE": 2.576, "LDA": 3.259}, "vicinal_face's_work_function_eV": {"r²SCAN+rVV10": 4.84, "PBEsol": 4.81, "RPBE": 4.57, "LDA": 5.0}, "step_dipole_debye_per_period": {"r²SCAN+rVV10": -0.009, "PBEsol": -0.003, "RPBE": 0.001, "LDA": -0.012}, "change_in_PBEsol's_dipole_on_the_thinner_slab": "-0.001 debye", "in_PBEsol": {"missing_neighbours_per_period_beyond_the_terraces'": 4.0, "fall_in_the_step's_energy_by_relaxation_meV_per_period": 297, "slab": {"face": "(3 3 -1)", "atoms": {"Ru": 26, "Al": 25}, "thickness_in_the_terrace's_layers": 8.7, "cell_ang": [[4.211, 0.0, 0.0], [2.105, 9.178, 0.0], [0.0, 0.0, 29.1]], "upper_face's_atoms_that_lack_neighbours": ["Ru at 2.11 8.54 22.75; 7 neighbours; moved by +0.00 -0.15 -0.34; bonds -5.6%; d centre -2.04 eV", "Al at 4.21 7.07 22.75; 9 neighbours; moved by +0.00 -0.18 +0.01; bonds -0.6%", "Ru at 2.11 5.80 22.35; 10 neighbours; moved by +0.00 +0.00 -0.06; bonds -1.6%; d centre -2.04 eV", "Al at 4.21 4.34 22.05; 10 neighbours; moved by +0.00 -0.01 -0.01; bonds -1.0%", "Ru at 2.11 2.94 21.72; 10 neighbours; moved by +0.00 +0.04 +0.00; bonds -0.7%; d centre -1.87 eV", "Al at 4.21 1.55 21.38; 11 neighbours; moved by +0.00 +0.10 +0.00; bonds -0.1%", "Ru at 2.11 0.00 21.33; 13 neighbours; moved by +0.00 +0.00 +0.29; bonds +1.4%; d centre -2.41 eV"]}}}], "terrace's_surface_energy_J_per_m2": {"r²SCAN+rVV10": 2.71, "PBEsol": 2.529, "RPBE": 2.064, "LDA": 2.632}, "terrace's_work_function_eV": {"r²SCAN+rVV10": 4.83, "PBEsol": 4.8, "RPBE": 4.58, "LDA": 4.99}, "crystal's_formation_energy_eV_per_formula_unit": {"r²SCAN+rVV10": -1.4, "PBEsol": -1.23, "RPBE": -1.26, "LDA": -1.26}, "bulk_lattices_ang": {"r²SCAN+rVV10": {"a": 2.981}, "PBEsol": {"a": 2.978}, "RPBE": {"a": 3.02}, "LDA": {"a": 2.961}}, "doubts": ["Some of these results are doubtful; see the notes after them."], "notes_on_the_results": {"doubts": ["Of the first ending: A numerical check moves PBEsol's 160 meV by 34 meV, so the values may be off by about as much.", "Of the second ending: In r²SCAN+rVV10, spin lowers the thinner slab by 159 meV for each period of step, so that method's values, which are without spin, aren't of its lowest state. The other methods weren't tried with spin."]}, "run_times": ["r²SCAN+rVV10 fit of a bulk lattice, in VASP, 3 runs (1 to 2 atoms): 104 to 517 s each on 16 vCPUs (AMD EPYC).", "PBEsol fit of a bulk lattice, in VASP, 3 runs (1 to 2 atoms): 15 to 189 s each on 16 vCPUs (AMD EPYC).", "RPBE fit of a bulk lattice, in VASP, 3 runs (1 to 2 atoms): 18 to 158 s each on 16 vCPUs (AMD EPYC, Intel Xeon).", "LDA fit of a bulk lattice, in VASP, 3 runs (1 to 2 atoms): 18 to 156 s each on 16 vCPUs (AMD EPYC).", "PBEsol relaxation of a slab, in VASP, 4 runs (37 to 51 atoms): 302 to 758 s each on 32 vCPUs (AMD EPYC).", "r²SCAN+rVV10 single point of a slab, in VASP, 5 runs (37 to 51 atoms): 155 to 2,568 s each on 32 vCPUs (AMD EPYC, Intel Xeon).", "PBEsol relaxation of a slab, in VASP, 9 runs (8 to 24 atoms): 111 to 1,452 s each on 16 vCPUs (AMD EPYC, Intel Xeon).", "r²SCAN+rVV10 single point of a slab, in VASP, 13 runs (8 to 24 atoms): 397 to 4,839 s each on 16 vCPUs (AMD EPYC, Intel Xeon).", "PBEsol single point of a slab, in VASP, 6 runs (37 to 51 atoms): 386 to 1,115 s each on 32 vCPUs (AMD EPYC, Intel Xeon).", "PBEsol single point of a slab, in VASP, 9 runs (8 to 24 atoms): 144 to 1,355 s each on 16 vCPUs (AMD EPYC, Intel Xeon).", "RPBE single point of a slab, in VASP, 2 runs (51 atoms): 755 to 771 s each on 32 vCPUs (AMD EPYC, Intel Xeon).", "RPBE single point of a slab, in VASP, 9 runs (8 to 24 atoms): 93 to 2,835 s each on 16 vCPUs (AMD EPYC, Intel Xeon).", "LDA single point of a slab, in VASP, 2 runs (51 atoms): 787 to 1,073 s each on 32 vCPUs (AMD EPYC).", "LDA single point of a slab, in VASP, 9 runs (8 to 24 atoms): 147 to 1,608 s each on 16 vCPUs (AMD EPYC, Intel Xeon)."]}